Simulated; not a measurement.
{"formula": "MoFe2Ni9", "space_group": "P4/mmm", "property": "Bader charges", "method": {"name": "r²SCAN, with Bader's analysis of the density", "program": "our DFT code", "known_error": "In our tests on over 100 crystals, our DFT code's and VASP's mean charges of an element differed by 0.01 e in the median, and by about 0.3 e at most, in perchlorates, where our DFT code's match a calculation with all the electrons."}, "notes": ["Sites are numbered by element in the order of the structure's list, and are given only where an element's atoms differ by 0.05 e or more.", "A Bader charge is not an oxidation state: in a salt it's usually smaller, and in an alloy it also counts how the atoms share the space.", "Our own script averages the atoms' charges, and gives any maximum of the density on a bond between two like atoms of a non-metal or metalloid to those atoms.", "Electrons between the atoms, as in an electride, count as an atom's unless the density has a maximum there.", "The remaining notes are on the crystal's structure and ground state.", "r²SCAN puts the magnetic metals Cr, Fe and Co too low in energy beside many of their compounds, so one that has been made can seem unstable, most of all where that element is among its competing phases.", "r²SCAN can give a metal moments that are too large, or that the real one lacks, and can choose the wrong order."], "caution": "The crystal's structure or ground state is in some doubt; see the notes after the results.", "structure": {"cell": {"a": 3.542, "c": 10.626}, "sites": [["Mo", "1a", 0, 0, 0], ["Fe", "2g", 0, 0, 0.3386], ["Ni", "1c", 0.5, 0.5, 0], ["Ni", "2e", 0, 0.5, 0.5], ["Ni", "2h", 0.5, 0.5, 0.3352], ["Ni", "4i", 0, 0.5, 0.1703]], "relaxed_in": "r²SCAN", "starting_structure": "a calculated one from the Alexandria database"}, "values": {"mean_charges_e": {"Mo": 0.76, "Fe": 0.53, "Ni": -0.2}, "charges_of_unlike_sites_e": {"Ni1": -0.26, "Ni2": -0.19, "Ni3": -0.17, "Ni4": -0.21}, "mean_basin_volumes_Å3": {"Mo": 12.7, "Fe": 10.2, "Ni": 11.1}}, "ground_state": {"method": "r²SCAN", "program": "our DFT code", "energy_above_hull_meV_per_atom": 45, "magnetic_order": "ferromagnetic", "kind_of_order_is_decided_in_this_method": false}, "notes_on_the_results": {"notes": ["The remaining notes are on the crystal's structure and ground state.", "The magnetic order is undecided, since the lowest states are too close to rank with confidence."]}, "run_times": {"this_property": ["Our DFT code, r²SCAN single point with Bader charges (12 atoms, 784 k-points, spin-polarised): 1.7 min on 16 vCPUs (Intel Xeon)."]}}